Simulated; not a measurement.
{"formula": "Cu2CdSnS4", "space_group": "I-42m", "property": "barrier to an ion's migration", "of": {"ion": "Cu", "charge": 1, "mechanism": "interstitial", "path": "the easiest"}, "method": {"name": "r²SCAN in a supercell, on paths from nudged elastic bands in the learned potential PET-MAD", "program": "The DFT code, with UPET 0.3.1 and ASE 3.30 for the paths", "known_error": "For insulators' own interstitials we have compared only four barriers with measurements, and plain r²SCAN was 0.2 to 0.4 eV too low for F in three fluorites, and 0.06 for Ag in AgBr."}, "notes": ["The barrier is the least energy, above the lowest form of one isolated interstitial, at which the hops that were found join into an endless path. The energy to make the interstitial, its binding to other defects, and zero-point motion are left out.", "The potential's own figures, the hops' lengths, the neighbours at the saddle and the size corrections come from structures that the learned potential PET-MAD relaxed and DFT didn't. The potential was trained on r²SCAN, and has no notion of charge.", "Each energy has its own size correction, for the strain between the defect and its periodic copies, which the potential finds in a cell of 320 atoms.", "The search follows a limited number of forms and hops, and can miss a lower path.", "Fixed settings of the search for hops, unless a run says otherwise: BFGS relaxes the defect's forms to 0.015 eV/Å or for 150 steps, whichever comes first. Each hop is first relaxed halfway along, in up to 5 of the roomiest ways past the atoms in between. Only hops that may bear on a barrier, and a few more, get a band, by one of those ways. Another way gets one only if its middle lies below that band's top, so a lower way can be missed. A band starts with 5 to 9 images between its ends, and has springs of 1 eV/Å² and the improved tangent. FIRE moves it to 0.3 eV/Å or for 25 steps, and then, with its top image climbing and looser limits for the others, to 0.04 eV/Å or for 80 steps. A band that passes a resting place is split there. A top image that hasn't settled is then moved on its own, by BFGS. A hop is given up if its ends relax to other places, if over 0.12 eV/Å is left on its top image, or if an atom jumps over 2.2 Å between images. In a larger cell BFGS relaxes each form and saddle to 0.01 eV/Å or for 110 steps, with a saddle kept from moving along its unstable mode, or along its band if none is found. It counts as lost there if its fastest atom's distance to one of its 4 nearest neighbours changes by over 0.3 Å. Any band still running 120 minutes into the search is stopped, and so is any relaxation at 180 minutes.", "Fixed settings of the denser bands in PET-MAD: up to 12 hops that still have no saddle, and may decide the easiest path or the barrier that was asked for, get such bands from two starts, and keep the lower. Those have 7 to 35 images between their ends, whatever number the run has set, and springs of 5 eV/Å². FIRE moves them whole for up to 250 steps, and only then do their top images climb, by BFGS. They are given up 220 minutes into the search, and in this potential the search's other two limits on time are 180 minutes longer than usual.", "Fixed settings of DFT's correction of a hop: it takes up to 10 quasi-Newton steps, which start from the potential's force constants and move no atom over 0.2 Å. They end once the next is predicted to change the energy by under 0.02 eV, or 0.06 after the last that is allowed, and that change is added. A saddle whose first forces reach 0.15 eV/Å (rms) is also tested by a step off it, if any step is left.", "The values leave out spin–orbit coupling.", "The remaining notes are on the crystal's structure and ground state.", "r²SCAN puts Cu's and Ag's filled d levels too high, so such a compound's gap is typically 0.6 to 1.1 eV too narrow, and can close."], "values": {"barrier_eV": 0.1, "path_crosses_the_crystal": "along c", "hops_calculated_in_DFT": [{"between": "form A and form A", "atoms_move_by_Å": [2.72, 2.72], "saddle_above_the_lowest_form_eV": 0.1}], "neighbours_of_the_ion_that_moves_farthest": {"at_the_limiting_saddle": "3 S at 2.22 to 2.32 Å and 1 Cu at 2.48 Å", "nearest_other_atom_there": "S at 3.13 Å", "nearest_S_there_had_they_not_moved": "2.14 to 2.22 Å"}, "size_correction_in_the_barrier_eV": 0.0, "by_the_learned_potential_alone": {"barrier_eV": 0.15, "energies_along_the_limiting_hop_without_size_correction_eV": [0.0, 0.07, 0.15, 0.11, 0.04, 0.1, 0.15, 0.09, 0.0], "limiting_hop_bows_by_Å": 0.5}}, "structure": {"cell": {"a": 5.582, "c": 10.882}, "sites": [["Cu", "4d", 0, 0.5, 0.25], ["Cd", "2a", 0, 0, 0], ["Sn", "2b", 0, 0, 0.5], ["S", "8i", 0.2416, 0.2416, 0.3603]], "relaxed_in": "r²SCAN", "starting_structure": "a calculated one from the Materials Project"}, "ground_state": {"method": "r²SCAN", "program": "dft", "energy_above_hull_meV_per_atom": 6, "magnetic_order": "none"}, "notes_on_the_results": {"notes": ["The supercell has 64 atoms and repeats every 11.2 Å, with the crystal's lattice held. The interstitial is made by adding Cu⁺, against a uniform background charge, so no polaron goes with it. The crystal's gap is too narrow to tell whether the interstitial keeps that charge, or passes some of it to the bands.", "As the potential relaxes it, without DFT, the interstitial can rest in several forms. Form A is at (0.00, 0.50, 0.00), with 4 S at 2.48 Å, 2 Cd at 2.92 Å, 2 Sn at 2.94 Å and 2 Cu at 2.65 Å. Form B, which is 0.17 eV higher, is at (0.50, 0.50, 0.26), with 4 S at 2.35 Å, 1 Cd at 2.86 Å, 1 Sn at 3.01 Å and 4 Cu at 2.76 Å. Form C, which is 0.19 eV higher, is at (0.12, 0.12, 0.19), with 3 S at 2.24 to 2.29 Å, 1 Cd at 2.63 Å and 2 Cu at 2.48 Å. Form D, which is 0.28 eV higher, is a pair of Cu atoms 2.36 Å apart, in place of one on a site of Cu.", "The path passes a resting place that DFT didn't calculate, and that the potential, on a structure that it alone relaxed, puts within 0.04 eV of the lowest form. If DFT had it lower than that form, the barrier would be higher by the difference. For the interstitial and the saddle, DFT's energy is that of a structure which the potential relaxed and DFT didn't, since DFT's forces on it were already small.", "In the potential, and before any correction for the cell's size, the limiting hop has a resting place on the way, 0.11 eV below the saddle.", "On the potential's interstitial and saddle, r²SCAN found forces of 0.03 eV/Å (rms), for which the change from relaxing, under 0.02 eV, was only estimated.", "Of 31 candidate hops, the potential has a finished band for 19. The search dropped 5 of the 31 beforehand, for lying over about 5 eV halfway or for sliding to another resting place. With no correction for the cell's size, it has the limiting hop's top at 0.15 eV. The lowest hops that this calculation left to the potential are one from form B to form C, of 1.06 Å, with its top at 0.22 eV; one from form A to form C, in which 2 atoms move together, by 2.72 and 2.32 Å, at 0.26 eV; one from form A to form B, of 3.84 Å along ⟨201⟩, at 0.26 eV. Those with no finished band include one from form A to form C, of 3.06 Å, whose roughly relaxed middle lies at 0.40 eV.", "Joining hops into one network in all three directions takes 0.20 eV without a size correction, by a calculation that rests partly on structures which only the potential relaxed.", "In the supercell the potential has 0.15 eV for the saddle that limits its own easiest path, and on the same structures, with no atom moved, a second potential, PET-OMat, has 0.11 eV."]}, "run_times": {"this_property": ["The learned potential PET-MAD, relaxations and nudged elastic bands for an interstitial's hops, then single points of the smaller cell in PET-OMat (65 atoms, at least 19 paths, minima and saddles relaxed again with 321 atoms): 2.6 h on 16 vCPUs (AMD EPYC).", "The learned potential PET-MAD, finite-difference Hessian to precondition DFT's steps, 2 runs (65 atoms): 82 to 86 s each on 4 vCPUs (AMD EPYC).", "r²SCAN single point, 2 runs (65 atoms, 9 k-points, charged cell): 24 to 25 s each on 16 vCPUs (AMD EPYC).", "Together these used 42 vCPU-hours."]}}